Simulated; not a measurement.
{"formula": "CdSc2S4", "space_group": "Fd-3m", "property": "Seebeck coefficient against doping and temperature", "of": {"carriers": "holes"}, "method": {"name": "Boltzmann equation at a constant relaxation time, on HSE06's bands with spin–orbit coupling, as our own script fitted them to its levels and r²SCAN's", "program": "The DFT code and BoltzTraP2 26.3.1", "known_error": "In our only tests with gaps over 1 eV in r²SCAN, on three oxides and TiCoSb, whose gaps reach 2.2 eV, it fell short of all 14 measured coefficients, typically by a third."}, "notes": ["BoltzTraP2 interpolated the bands from 42 k-points that symmetry leaves distinct, and misses further points near the edges by about 1 meV.", "Each mass is that of one parabolic band with as many holes and the same conductivity or Seebeck coefficient.", "While one sign of carrier conducts, the coefficient depends on how the relaxation time changes with energy, and not on its length. The second set of values has scattering in proportion to the density of states, which in doped crystals missed measurements by more, nearly always falling short, and sometimes had the wrong sign.", "Doping only moves the Fermi level in the static crystal's bands, which is crude at 10²¹ per cm³. Phonon drag and polarons are left out, and whether the crystal can be so doped or so heated isn't calculated.", "The remaining notes are on the crystal's structure and ground state.", "The gap in r²SCAN is typically 20 to 30% too narrow, by our tests."], "caution": "Some of these results are doubtful; see the notes after them.", "structure": {"origin_choice": 2, "cell": {"a": 10.774}, "sites": [["Cd", "8a", 0.125, 0.125, 0.125], ["Sc", "16d", 0.5, 0.5, 0.5], ["S", "32e", 0.2603, 0.2603, 0.2603]], "relaxed_in": "r²SCAN", "starting_structure": "a calculated one from the Materials Project"}, "values": {"net_doping_per_cm3": [1e+18, 1e+19, 1e+20, 1e+21], "seebeck_coefficient_microvolt_per_K": {"300 K": [553, 357, 179, 63], "600 K": [664, 467, 275, 113], "900 K": [723, 524, 329, 148]}, "seebeck_coefficient_with_scattering_by_density_of_states_microvolt_per_K": {"300 K": [483, 289, 120, 39], "600 K": [593, 396, 209, 72], "900 K": [656, 458, 265, 101]}, "conductivity_over_relaxation_time_1e18_per_ohm_m_s": {"300 K": [0.029, 0.29, 2.8, 28], "600 K": [0.028, 0.28, 2.8, 27], "900 K": [0.027, 0.27, 2.7, 26]}, "fermi_level_below_the_valence_band_top_eV": {"300 K": [-0.1, -0.04, 0.04, 0.2], "600 K": [-0.26, -0.14, -0.01, 0.18], "900 K": [-0.44, -0.26, -0.08, 0.16]}, "conductivity_mass_in_electron_masses": {"300 K": [0.97, 0.97, 1.0, 1.0], "600 K": [1.0, 1.0, 1.0, 1.0], "900 K": [1.0, 1.0, 1.0, 1.1]}, "seebeck_mass_in_electron_masses": {"300 K": [1.6, 1.6, 1.7, 2.1], "600 K": [1.9, 1.9, 1.9, 2.1], "900 K": [2.0, 2.0, 2.0, 2.0]}, "highest_power_factor_over_relaxation_time_1e10_W_per_m_K2_s": {"300 K": 12, "600 K": 35, "900 K": 58}, "doping_at_that_power_factor_per_cm3": {"300 K": 6e+20, "600 K": 8e+20, "900 K": 1e+21}, "seebeck_coefficient_at_that_power_factor_microvolt_per_K": {"300 K": 83, "600 K": 124, "900 K": 148}, "with_a_coefficient_of_at_least_100_microvolt_per_K": {"highest_power_factor_over_relaxation_time_1e10_W_per_m_K2_s": {"300 K": 11}, "doping_at_that_power_factor_per_cm3": {"300 K": 4e+20}, "seebeck_coefficient_at_that_power_factor_microvolt_per_K": {"300 K": 100}}, "gap_of_these_bands_eV": 1.94}, "ground_state": {"method": "r²SCAN", "program": "dft", "energy_above_hull_meV_per_atom": 0, "magnetic_order": "none"}, "notes_on_the_results": {"notes": ["The bands are r²SCAN's, corrected by a fit to HSE06's own levels at 33 k-points. Near the edges the fit misses a point that is left out of it by about 1 meV, on average.", "The bands have a gap of 1.94 eV, against a gap of 1.33 eV in r²SCAN with spin–orbit coupling.", "Within 0.3 eV of their top, the valence bands have maxima at Γ (one valley, shared by 2 bands) and at Γ (one valley, 0.10 eV lower).", "The highest power factor is sought among the dopings of 10¹⁷ to 10²¹ per cm³ that give the coefficient the carriers' own sign, and leave the Fermi level within 0.5 eV of the gap. At 900 K it is still rising at one of those limits. At 300 K its coefficient is under 100 μV/K in size, so the carriers' own conduction of heat would leave a poor thermoelectric."]}, "run_times": {"this_property": ["r²SCAN+SOC single point with band energies, 3 runs (14 atoms, 3×3×3 k-mesh): from 7 s (bands at 10 k-points) to 17 s (bands at 42 k-points) on 16 vCPUs, summing to 36 s.", "r²SCAN+SOC single point with band energies, 2 runs (14 atoms, 3×3×3 k-mesh): 15 s (bands at 3 k-points) and 19 s (bands at 4 k-points) on 4 vCPUs (Intel Xeon).", "Gaussian-process model of a hybrid's correction to the bands, 3 runs: 1 to 2 s each on 4 vCPUs (AMD EPYC), summing to 5 s.", "HSE06+SOC single point with band energies, 2 runs (14 atoms, 16 k-points, light settings): 85 s (bands at 18 k-points) and 3.2 min (bands at 12 k-points) on 16 vCPUs.", "BoltzTraP2, band interpolation and Boltzmann transport (14 atoms, 8 bands, 42 irreducible k-points): 4 s on 4 vCPUs (AMD EPYC).", "BoltzTraP2, band interpolation and search for valleys (14 atoms, 8 bands, 42 irreducible k-points): 4 s on 4 vCPUs (AMD EPYC).", "Together these used 87 vCPU-minutes."]}}